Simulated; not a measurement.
{"material": "amorphous C₆₈Si₁₄N₁₃H₅ at 2.509 g/cm³", "family": "covalent amorphous films", "design": {"base": "C", "second": "H", "second_percent": 5, "third": "Si", "third_percent": 14, "fourth": "N", "fourth_percent": 13, "packing": 80}, "nominal_atomic_percent": {"C": 68.0, "H": 5.0, "N": 13.0, "Si": 14.0}, "method": "One cell of this glass, which learned potentials quenched from the melt and DFT then relaxed. One cell's values scatter about the glass's. Springs hindered gas molecules from forming while it was hot, and where there is Si they also hinder any O from bonding to C or H. The density is an input. So fast a quench leaves far more dangling bonds than a real film has, and the composition may really crystallise or unmix. VASP then calculated the cells in r²SCAN+rVV10 at one k-point, without spin. A cell counts as relaxed if no force is over 0.15 eV/Å. A learned potential proposes how the ions follow a strain or a field, and directions in which it slides are pinned. That can leave one cell's modulus a fifth too high. The moduli are Voigt's averages, an upper bound. Neighbours are counted within 0.4 Å of the sum of their covalent radii but not across four-membered rings, and their means are over the atoms other than hydrogen. The mean bond length averages each kind of bond's median, and leaves out bonds to hydrogen. The formation energy is from the elements' crystals and molecules, whose runs had their own cutoff and k-meshes, with no correction. The electrons' responses are plain r²SCAN's. The spectrum is of independent electrons on a finer mesh, with the empty bands raised by HSE06's shift. The index is at 633 nm, from ε∞ in a finite field, with that spectrum's dispersion. A defect's absorption can pull a cell's index below √ε∞.", "check_against_measurements": {"summary": "Against measurements on deposited films, at their measured densities, this method's mean error, and its root-mean-square error in a change, were: Young's modulus 15% high and 31% (9 cases, and 4 with no value); index 31% high and 76% (10 cases, and 7 with no value); dielectric constant κ 4% low and 23% (13 cases, and 1 with no value). Over amorphous materials of all sorts, they were 1% high and 2% for 50 bond lengths, and 1% high and 13% for 53 coordination numbers. The index did no better than predicting no change. No formation energy or thermal conductivity was compared.", "properties": {"Young's modulus": {"bar": "missed, with an error in a change of 31%, against a bar of 22% and 143% for predicting no change", "least_change_taken_as_resolved": "37%"}, "dielectric constant κ": {"bar": "missed, with an error in a change of 23%, against a bar of 15% and 40% for predicting no change", "least_change_taken_as_resolved": "27%"}, "mean bond length": {"bar": "missed, with an error in a change of 2.7% among films, against a bar of 2% and 22% for predicting no change", "least_change_taken_as_resolved": "4%"}, "mean coordination number": {"bar": "missed, with an error in a change of 13% (15% among films), against a bar of 10% and 69% for predicting no change", "least_change_taken_as_resolved": "17%"}}, "failed": {"refractive index": "an error in a change of 76%, against a bar of 3.5% and 18% for predicting no change"}}, "atoms_in_the_cell": {"C": 68, "H": 5, "N": 13, "Si": 14}, "density_g_per_cm3": 2.509, "youngs_modulus_gpa": 259.101, "mean_coordination": 3.274, "mean_bond_length_angstrom": 1.553, "formation_energy_ev_per_atom": 0.127, "pressure_gpa": 4.815, "bulk_modulus_gpa": 176.373, "shear_modulus_gpa": 103.214, "hse06_gap_between_levels_at_gamma_ev": 0.571, "failures": ["It gave no response to a field. Its ε∞ was very uneven or far too large, as a level in the gap can make it, and is left out."], "structure_from_the_learned_potential": {"cubic_cell_side_angstrom": 9.742, "positions_angstrom": {"C": [[3.555, 1.056, 5.5], [4.283, 8.95, 2.141], [3.564, 9.034, 9.516], [6.996, 7.66, 7.05], [5.82, 6.242, 1.813], [3.425, 8.313, 8.266], [2.895, 6.361, 2.309], [7.709, 3.909, 7.892], [6.499, 9.238, 8.906], [2.436, 1.468, 7.557], [5.589, 4.848, 1.381], [3.703, 8.318, 1.001], [4.652, 3.952, 2.009], [3.219, 2.319, 5.004], [2.188, 3.113, 5.734], [5.392, 6.716, 3.123], [1.812, 5.561, 2.701], [6.572, 5.621, 9.064], [9.268, 4.686, 6.059], [3.384, 4.844, 4.429], [0.536, 2.98, 7.755], [3.2, 0.576, 6.729], [7.032, 8.8, 6.16], [1.339, 3.868, 4.729], [4.334, 0.39, 4.573], [7.034, 8.458, 1.408], [3.654, 6.832, 5.861], [3.179, 6.954, 1.002], [4.089, 1.382, 1.091], [3.545, 8.973, 6.992], [6.858, 2.108, 9.599], [6.238, 0.501, 8.025], [9.24, 4.035, 7.435], [6.406, 6.962, 9.365], [7.412, 5.392, 7.948], [7.466, 6.322, 6.864], [8.333, 5.875, 5.77], [3.619, 6.228, 4.613], [6.886, 9.527, 0.499], [9.632, 3.709, 4.925], [1.997, 4.751, 3.922], [0.079, 6.1, 6.042], [2.642, 1.506, 8.911], [2.571, 3.142, 0.923], [6.598, 7.929, 8.416], [3.853, 6.788, 3.342], [6.523, 0.298, 6.618], [6.402, 7.226, 1.006], [4.348, 3.956, 3.488], [3.324, 6.86, 8.274], [3.047, 6.281, 9.547], [0.611, 2.751, 9.15], [4.386, 8.779, 4.632], [7.382, 3.504, 9.505], [6.377, 4.575, 0.168], [4.792, 1.301, 3.505], [6.542, 1.504, 5.917], [3.55, 0.729, 9.693], [3.91, 8.215, 5.839], [7.252, 1.143, 0.783], [4.588, 8.08, 3.322], [3.374, 6.114, 7.053], [4.488, 0.603, 2.187], [3.86, 2.839, 1.283], [1.869, 2.411, 9.67], [4.004, 2.58, 3.899], [6.134, 1.812, 8.44], [1.591, 2.466, 6.948]], "H": [[2.782, 5.235, 9.571], [9.42, 2.714, 5.335], [0.374, 0.547, 6.111], [0.72, 6.418, 5.229], [2.134, 4.051, 1.296]], "N": [[7.024, 3.41, 3.949], [9.625, 0.089, 1.804], [8.568, 7.923, 3.854], [0.064, 7.502, 1.356], [0.349, 6.756, 7.327], [0.429, 9.233, 8.731], [8.669, 5.47, 2.892], [9.667, 5.145, 0.329], [7.974, 0.792, 3.709], [5.297, 4.065, 6.177], [9.118, 2.909, 2.1], [6.176, 6.144, 4.198], [0.016, 9.348, 5.922]], "Si": [[8.516, 1.312, 2.118], [8.59, 3.852, 3.425], [0.508, 8.902, 0.552], [6.604, 1.736, 4.183], [5.809, 4.46, 4.54], [0.225, 5.899, 1.829], [3.592, 4.408, 6.257], [6.345, 2.917, 6.998], [8.304, 9.232, 4.896], [8.641, 8.429, 2.257], [9.098, 3.52, 0.488], [0.25, 8.45, 7.337], [9.378, 5.605, 8.468], [7.883, 6.404, 4.095]]}}, "structure_relaxed_by_dft": {"cubic_cell_side_angstrom": 9.742, "positions_angstrom": {"C": [[3.564, 1.045, 5.494], [4.282, 8.965, 2.158], [3.575, 9.051, 9.534], [7.006, 7.664, 7.045], [5.8, 6.247, 1.793], [3.447, 8.32, 8.29], [2.885, 6.379, 2.321], [7.706, 3.905, 7.902], [6.482, 9.246, 8.909], [2.426, 1.454, 7.552], [5.58, 4.866, 1.365], [3.704, 8.334, 1.015], [4.644, 3.955, 2.02], [3.204, 2.297, 4.987], [2.202, 3.11, 5.74], [5.349, 6.717, 3.114], [1.804, 5.573, 2.711], [6.575, 5.637, 9.072], [9.261, 4.665, 6.048], [3.361, 4.866, 4.471], [0.523, 2.942, 7.741], [3.22, 0.573, 6.736], [7.059, 8.812, 6.166], [1.335, 3.849, 4.725], [4.376, 0.389, 4.581], [7.006, 8.484, 1.425], [3.689, 6.837, 5.885], [3.164, 6.979, 1.02], [4.101, 1.392, 1.097], [3.576, 8.978, 7.011], [6.829, 2.108, 9.578], [6.212, 0.505, 8.017], [9.238, 4.023, 7.433], [6.428, 6.975, 9.376], [7.396, 5.397, 7.943], [7.444, 6.316, 6.849], [8.319, 5.851, 5.764], [3.604, 6.245, 4.634], [6.853, 9.538, 0.509], [9.635, 3.683, 4.923], [1.996, 4.737, 3.919], [0.074, 6.086, 6.039], [2.64, 1.508, 8.91], [2.559, 3.134, 0.942], [6.612, 7.941, 8.411], [3.855, 6.784, 3.344], [6.542, 0.302, 6.633], [6.409, 7.238, 1.014], [4.347, 3.941, 3.462], [3.343, 6.871, 8.298], [3.025, 6.297, 9.565], [0.601, 2.721, 9.142], [4.433, 8.775, 4.643], [7.36, 3.497, 9.481], [6.377, 4.581, 0.175], [4.806, 1.305, 3.506], [6.564, 1.505, 5.918], [3.579, 0.749, 9.692], [3.96, 8.217, 5.863], [7.248, 1.157, 0.771], [4.592, 8.09, 3.323], [3.384, 6.128, 7.082], [4.5, 0.611, 2.196], [3.855, 2.845, 1.286], [1.861, 2.393, 9.676], [3.994, 2.574, 3.891], [6.061, 1.818, 8.446], [1.592, 2.451, 6.942]], "H": [[2.722, 5.255, 9.584], [9.421, 2.68, 5.321], [0.486, 0.522, 6.026], [0.708, 6.429, 5.224], [2.112, 4.05, 1.297]], "N": [[7.024, 3.413, 3.948], [9.649, 0.088, 1.811], [8.561, 7.926, 3.855], [0.043, 7.493, 1.349], [0.345, 6.735, 7.324], [0.506, 9.213, 8.727], [8.666, 5.465, 2.891], [9.65, 5.138, 0.318], [7.992, 0.803, 3.697], [5.299, 4.072, 6.176], [9.133, 2.913, 2.091], [6.167, 6.142, 4.177], [0.046, 9.347, 5.907]], "Si": [[8.53, 1.312, 2.099], [8.59, 3.843, 3.417], [0.518, 8.889, 0.556], [6.613, 1.735, 4.182], [5.792, 4.459, 4.533], [0.214, 5.895, 1.819], [3.581, 4.424, 6.28], [6.318, 2.923, 7.006], [8.329, 9.252, 4.895], [8.625, 8.433, 2.256], [9.08, 3.508, 0.475], [0.258, 8.449, 7.335], [9.377, 5.588, 8.458], [7.873, 6.406, 4.087]]}}, "run_times": ["melt and quenches on learned NEPs in LAMMPS, and an anneal on PET-MAD-S 1.6, 6 runs (100 to 101 atoms): 5,204 to 6,161 s each on 4 vCPUs (AMD EPYC).", "r²SCAN+rVV10 relaxation in VASP, 6 runs (100 to 101 atoms): 330 to 724 s each on 16 vCPUs (AMD EPYC).", "r²SCAN response to a field in VASP, with no result, 3 runs: 42 to 100 s each on 16 vCPUs (AMD EPYC).", "r²SCAN+rVV10 elastic constants in VASP, 6 runs (100 to 101 atoms): 507 to 1,059 s each on 16 vCPUs (AMD EPYC, Intel Xeon).", "HSE06 levels in VASP, 4 runs (100 to 101 atoms): 83 to 101 s each on 16 vCPUs (AMD EPYC).", "r²SCAN optical spectrum in VASP, 4 runs (100 to 101 atoms): 234 to 383 s each on 16 vCPUs (AMD EPYC).", "r²SCAN response to a field in VASP (100 atoms): 1,589 s on 16 vCPUs (AMD EPYC).", "a step, with no result: 9,152 s on 16 vCPUs (AMD EPYC).", "r²SCAN+rVV10 force constants in VASP (100 atoms): 983 s on 16 vCPUs (AMD EPYC)."]}